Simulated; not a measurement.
{"formula": "CsLiPuSe3", "space_group": "Cmcm", "property": "band gap", "method": {"name": "HSE06, without phonons or spin–orbit coupling", "program": "dft", "known_error": "We have no test on such magnets, and in our tests on four magnetic dioxides of actinides HSE06 missed the measured gap by 0.3 eV on average."}, "notes": ["Whether the gap is direct is judged in the zone of the magnetic cell, which is twice as large as the crystal's primitive cell and folds its bands.", "Spin–orbit coupling, which is left out, splits a partly filled f shell, and may change this gap markedly.", "The remaining notes are on the crystal's structure and ground state.", "A partly filled 5f shell has several states in r²SCAN, and a calculation can end in one that is up to 0.1 eV per atom above the lowest, with another gap and another ranking of the magnetic orders.", "r²SCAN puts the filled 5f levels of plutonium too high and the empty ones too low, so the real gap may be much wider than r²SCAN's.", "r²SCAN+rVV10 can choose the wrong magnetic order, or give one to a crystal that really has none."], "caution": "The crystal's structure or ground state is in some doubt; see the notes after the results.", "values": {"band_gap_eV": 1.07, "gap_type": "indirect", "least_direct_gap_eV": 1.36, "band_gap_with_spin_orbit_eV": null}, "structure": {"cell": {"a": 4.259, "b": 15.264, "c": 10.925}, "sites": [["Cs", "4c", 0, 0.2594, 0.25], ["Li", "4c", 0, 0.5398, 0.25], ["Pu", "4a", 0, 0, 0], ["Se", "4c", 0, 0.9504, 0.25], ["Se", "8f", 0, 0.3825, 0.5468]], "relaxed_in": "r²SCAN+rVV10", "starting_structure": "a calculated one from the Open Quantum Materials Database"}, "ground_state": {"method": "r²SCAN+rVV10", "program": "dft", "energy_above_hull_meV_per_atom": 0, "band_gap_eV": 0.43, "band_gap_with_spin_orbit_eV": 0.34, "magnetic_order": "antiferromagnetic", "kind_of_order_is_decided_in_this_method": false}, "notes_on_the_results": {"notes": ["HSE06 with spin–orbit coupling isn't set up here for magnets. The change that the coupling makes in r²SCAN+rVV10 would leave a gap of 0.98 eV, but what it does to this partly filled shell there needn't hold in HSE06.", "The remaining notes are on the crystal's structure and ground state.", "The ground state's moments on plutonium are the spins alone, without the orbital moments that spin–orbit coupling brings. The real moments on plutonium, and their order, may be quite different, or they may vanish.", "The magnetic order is undecided, since the lowest states are too close to rank with confidence.", "The ground state's band edges weren't searched for again with spin–orbit coupling, so its gap with that may be too wide.", "A run with spin–orbit coupling can settle in several states, so it was started both afresh and from the saved density of a run without the coupling. The start from the density gives the values with the coupling, since it ended 16 meV per Pu atom below the fresh start, which had a gap of 0.59 eV. These starts can't rule out a still lower state. Each run that read the density was on the DFT code, and its time includes a repeat of the run that saved it."]}, "run_times": {"this_property": ["HSE06 single point with band energies, 2 runs (24 atoms, 12 k-points, bands at 8 k-points, spin-polarised): 27 to 49 min each on 32 vCPUs (Intel Xeon).", "PBEsol+U single point, 2 runs (24 atoms, 6 k-points, spin-polarised): 46 s to 6.0 min each on 4 vCPUs (Intel Xeon).", "PBEsol+U search for the lowest filling of the orbitals (24 atoms, 6 k-points, spin-polarised, light settings): 8.0 min on 4 vCPUs (Intel Xeon).", "Together these used 42 vCPU-hours."]}}